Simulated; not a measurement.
{"formula": "BaNi2SnSb", "space_group": "P4/nmm", "property": "electric field gradients and quadrupole couplings", "method": {"name": "r²SCAN", "program": "our DFT code", "known_error": "In our tests on 74 crystals, 83 quadrupole couplings of various elements lay typically 10% from the measured ones, and within 25% four times in five, though small ones can be far off."}, "notes": ["The gradients are for atoms at rest. Vzz is the tensor's principal value of largest size. A coupling is the size of eQVzz/h, for the isotope's tabulated quadrupole moment Q (Stone, IAEA, INDC(NDS)-0833, 2021). A site's number counts its element's sites in the structure's order.", "Spin–orbit coupling is left out, which can move the gradients at and beside Sn and Sb. In our tests it moved some heavy elements' by next to nothing, and Bi's in Bi₂Se₃ by over half."], "caution": "Some of these results are doubtful; see the notes after them.", "values": {"sites": {"Ba": {"Vzz_1e21_V_per_m2": 2.79, "asymmetry": 0.0, "isotope": "137Ba", "quadrupole_coupling_size_MHz": 15.9, "highest_NQR_line_MHz": 7.96}, "Ni1": {"Vzz_1e21_V_per_m2": 0.45, "asymmetry": 0.0, "isotope": "61Ni", "quadrupole_coupling_size_MHz": 1.75, "highest_NQR_line_MHz": 0.874}, "Ni2": {"Vzz_1e21_V_per_m2": -2.12, "asymmetry": 0.0, "isotope": "61Ni", "quadrupole_coupling_size_MHz": 8.3, "highest_NQR_line_MHz": 4.15}, "Sn": {"Vzz_1e21_V_per_m2": -14.4, "asymmetry": 0.0}, "Sb": {"Vzz_1e21_V_per_m2": 5.01, "asymmetry": 0.0, "Vzz_axis": "along c (towards a neighbouring Ni)", "isotope": "121Sb", "quadrupole_coupling_size_MHz": 65.8, "highest_NQR_line_MHz": 19.7}}}, "structure": {"origin_choice": 2, "cell": {"a": 4.547, "c": 10.575}, "sites": [["Ba", "2c", 0.25, 0.25, 0.2423], ["Ni", "2a", 0.75, 0.25, 0], ["Ni", "2c", 0.25, 0.25, 0.6269], ["Sn", "2b", 0.75, 0.25, 0.5], ["Sb", "2c", 0.25, 0.25, 0.8806]], "relaxed_in": "r²SCAN", "starting_structure": "a calculated one from the Open Quantum Materials Database"}, "ground_state": {"method": "r²SCAN", "program": "our DFT code", "energy_above_hull_meV_per_atom": 108, "magnetic_order": "none"}, "notes_on_the_results": {"notes": ["By Löwdin's projections, Sb's p orbital along the axis of Vzz holds 1.22 electrons, and the two across it 1.24 each on average. These counts move charge from anions to cations, so they compare only between sites with like neighbours, and to about 0.03 electron. In our tests an imbalance of under 0.2 electron followed the gradient poorly.", "The gradient at Ni1 and Ni2 is less sure than the known error says. In our repeats of gradients over 0.3 × 10²¹ V/m² that passed our other checks, our DFT code's and VASP's sizes differed by over a quarter at 17 of 48 sites of Ni and 12 of 44 of Ir, against 4% of all others.", "At Ba, Ni1, Ni2 and Sn, a coarser mesh of k-points may change the gradient by up to a quarter, or by 0.04 × 10²¹ V/m² where it is small."]}, "run_times": {"this_property": ["Our DFT code, r²SCAN single point with electric field gradients (10 atoms, 1,800 k-points): 20 s on 16 vCPUs (AMD EPYC).", "Our DFT code, r²SCAN single point with electric field gradients (10 atoms, 800 k-points): 38 s on 4 vCPUs (AMD EPYC).", "Our DFT code, r²SCAN single point (10 atoms, 384 k-points): 85 s on 4 vCPUs (Intel Xeon).", "Together these used 14 vCPU-minutes."]}}